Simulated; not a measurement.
{"step": "(MeCp)* → cyclo[C(CH2)CHCHCHCH]* + H*", "abbreviations": {"MeCp": "methylcyclopentadienyl, C6H7"}, "face": "Rh(211)", "about": "Part of a network of reactions for the thermal atomic layer deposition of Rh on itself. The slab was cut from the crystal at rev-vdW-DF2's lattice (a = 3.811 Å), and is 8.4 Å thick, with its lowest 50% of atoms held. It has (111) terraces three atoms wide, between (100) steps. In rev-vdW-DF2's tests of this slab with Cl, CO and an adatom, a finer k-mesh than the energies' moved an energy of adsorption by up to 0.02 eV (1.3%), a wider cell (where the site was the same) by 0.006 eV (0.4%), and more held layers by 0.03 eV (1.7%), where the percentages are of those energies' mean size. The clean slab has no moment in rev-vdW-DF2, but r²SCAN+rVV10 has a magnetic state that is 2 meV an atom lower, which isn't used.", "method": "Plane-wave PAW DFT in our DFT code. rev-vdW-DF2 made the structures and vibrations, from starts that learned potentials proposed, and r²SCAN+rVV10, optB88-vdW and RPBE are single points on those structures. optB88-vdW is close kin to rev-vdW-DF2, so their agreement shows little, and RPBE has no dispersion, so it binds large fragments too weakly. A star marks what is adsorbed. Each fragment is alone in its cell on a clean face, where a film that grows is crowded and rough. Energies are electronic, with no zero-point energy unless they say so. The slab is Rh72, with its lowest 36 atoms held, in a cell of 1.07 nm² by 25 Å, with a dipole correction. Its k-mesh is 2×2 shifted for structures and 3×3 for energies, which are extrapolated from a Gaussian smearing of 0.2 eV. Each energy had a search for lower electronic states. rev-vdW-DF2's also tested for a magnet, and the other methods have spin only where it found one. Wavenumbers are with the slab held still, so by the reduced mass the stretch of a bond to one of its atoms is too low, by up to about half where that atom is much the lighter. Reactants and products are each at their lowest found, and apart, from runs that aren't among those timed here. Atoms count as bonded within 1.22 times the sum of their covalent radii plus 0.1 Å, and hollows of different stacking aren't told apart.", "search": "The learned potential PET-MAD began 18 scans and 40 guesses with the bonds half made, and refined the lowest, which it also tried at 24 other places. Another learned potential climbed from 32 copies of the lowest tops. DFT tried 3 of the lowest paths, and a lower one may exist. Moves between sites and conformers are taken to be faster than the step. One calculator jumped between all these structures, which is the likely cause of any warning on its trajectory's energy.", "known_errors": ["Against 15 barriers of small molecules on Ru, Rh, Ir and NiAl, derived from measurements (three are those of functionals that match molecular beams, one of them RPBE), the mean absolute error was 0.41 eV (46% of the mean size) in rev-vdW-DF2, 0.50 (55%) in r²SCAN+rVV10, 0.35 (39%) in optB88-vdW and 0.16 (18%) in RPBE. On average rev-vdW-DF2 put the 7 from the gas 0.56 eV (77%) too low, the 5 splittings on the surface 0.29 eV (31%) too low and the 3 recombinations 0.28 eV (22%) too high. In rev-vdW-DF2, 29 differences between them of over 0.2 eV (0.87 on average) were 58% off, and 86% had the right sign. So rev-vdW-DF2 missed our pass mark (0.2 eV and 25%, with differences under 50% off and 85% right in sign). RPBE met it. Trends between faces are barely tested. No measured case had a halogen, a precursor or a large ligand, or was on Mo or a silicide.", "A random 162 steps were searched again on PET-MAD alone, about three times as hard and from another seed. In rev-vdW-DF2 its top was over 0.1 eV lower (about 14% of a typical barrier) in 24, and that much higher in 11. Only 10 of the lower ones were converged saddles that lead to the products, and those were at most 0.5 eV lower.", "As a test of the program alone, VASP made r²SCAN+rVV10 single points on the same structures for 1099 steps of smaller fragments without spin. Its barriers differed from our DFT code's by a mean 0.004 eV (0.6% of their mean size), and by at most 0.03."], "outcome": "The top is a saddle that was converged on DFT's forces, with a negative curvature along its mode. DFT relaxations from its two sides gave the structures before and after it. Those could stop at 0.05 eV/Å, so either may be a shelf and no true minimum.", "top_above_the_reactants_eV": {"rev-vdW-DF2": 0.41, "r²SCAN+rVV10": 0.33, "optB88-vdW": 0.5, "RPBE": 0.62, "range": "0.29 eV, 62% of their mean size (0.17 eV without RPBE)"}, "reaction_energy_eV": {"rev-vdW-DF2": -0.31, "r²SCAN+rVV10": -0.43, "optB88-vdW": -0.26, "RPBE": 0.0, "range": "0.43 eV, 172% of their mean size (0.17 eV without RPBE)", "signs": "too near zero to tell"}, "rates": {"about": "By transition-state theory, at kT/h over the highest in free energy of the top and the two sides, with no tunnelling, diffusion or count of equivalent paths. Where two fragments meet, a constant is per site, and is to be multiplied by both coverages. The adsorbate's atoms vibrate harmonically on a rigid slab, with imaginary modes and those under 50 cm⁻¹ raised to that, which understates the entropy of what is loosely bound.", "°C": [200, 300, 400], "forward": {"rev-vdW-DF2_zero_point_change_to_the_top_eV": -0.14, "rev-vdW-DF2_prefactor_over_the_top_at_300_°C_per_s": "2.5e+12", "log10_rate_constant_per_s": {"rev-vdW-DF2": [9.5, 10.0, 10.4], "r²SCAN+rVV10": [10.4, 10.7, 11.0], "optB88-vdW": [8.5, 9.2, 9.7], "RPBE": [7.2, 8.1, 8.8], "range": [3.2, 2.6, 2.2], "range_without_RPBE": [1.9, 1.5, 1.3]}}, "backward": {"rev-vdW-DF2_zero_point_change_to_the_top_eV": 0.0, "rev-vdW-DF2_prefactor_over_the_top_at_300_°C_per_s": "5.5e+12", "log10_rate_constant_per_s": {"rev-vdW-DF2": [5.1, 6.4, 7.4], "r²SCAN+rVV10": [4.7, 6.1, 7.1], "optB88-vdW": [4.6, 6.0, 7.0], "RPBE": [6.0, 7.2, 8.1], "range": [1.4, 1.2, 1.1], "range_without_RPBE": [0.5, 0.4, 0.4]}}}, "in_rev-vdW-DF2": {"apart": {"(MeCp)*": "C to 1 Rh (×5)", "cyclo[C(CH2)CHCHCHCH]*": "C to 1 Rh (×5)", "H*": "H to 2 Rh"}, "along_the_path": {"before": {"eV_against_the_top_on_the_structures_mesh": -0.31, "parting_C1–H3_Å": 1.1, "bonded": "C to 1 Rh (×5)"}, "top": {"eV_against_the_top_on_the_structures_mesh": 0.0, "parting_C1–H3_Å": 1.46, "bonded": "C to 1 Rh (×6); H to 2 Rh"}, "after": {"eV_against_the_top_on_the_structures_mesh": -0.4, "parting_C1–H3_Å": 2.8, "bonded": "C to 1 Rh (×6); H to 2 Rh"}}, "at_the_top": {"bonds_to_the_slab_Å": {"C1–Rh(s)": [2.26], "H3–Rh(s)": [1.75, 1.96], "C5–Rh(s)": [2.14], "C6–Rh(s)": [2.17], "C8–Rh(s)": [2.2], "C10–Rh(s)": [2.24], "C12–Rh(s)": [2.19]}, "own_bonds_Å": {"C1–C5": 1.45, "C5–C6": 1.47, "C6–C8": 1.43, "C8–C10": 1.48, "C5–C12": 1.48, "C10–C12": 1.43}, "bader_charge_e": -0.14, "bader_charges_e": {"C1": -0.07, "C5": -0.07, "C6": -0.09, "C8": -0.09, "C10": -0.09, "C12": -0.09}, "work_function_eV": {"clean": 5.15, "with_it": 4.21}, "d_band_centre_of_the_bonded_atoms_when_clean_eV": -1.66, "largest_move_of_a_slab_atom_Å": 0.21, "wavenumbers_cm-1": "667i 97 108 113 295 316 342 365 407 495 569 599 679 751 758 768 804 854 877 895 947 996 1028 1042 1078 1208 1224 1273 1290 1355 1381 1419 1456 3007 3080 3084 3085 3094 3101", "structure_Å": "C1 0.00 0.00 2.31; H2 0.67 0.65 2.88; H3 -0.25 0.93 1.21; H4 -1.04 0.03 2.65; C5 0.51 -1.31 1.95; C6 1.90 -1.75 2.11; H7 2.64 -1.17 2.66; C8 1.94 -3.16 1.86; H9 2.71 -3.84 2.24; C10 0.58 -3.62 1.53; H11 0.27 -4.66 1.63; C12 -0.30 -2.49 1.60; H13 -1.37 -2.55 1.79; Rh(s) 0.47 -0.23 0.10; Rh(s) -1.70 1.45 0.00; Rh(s) 2.57 -2.06 0.07; Rh(s) 0.09 -2.88 -0.52"}}, "run_times": ["a search for a fragment's poses with the learned potential PET-MAD (85 atoms): 475 s on 16 vCPUs (AMD EPYC).", "a search for a step's saddles with the learned potential PET-MAD (85 atoms): 725 s on 16 vCPUs (Intel Xeon).", "rev-vdW-DF2 search for a saddle and its ends in our DFT code, with the learned potential PET-MAD choosing the steps (85 atoms): 993 s on 16 vCPUs (AMD EPYC).", "rev-vdW-DF2 relaxation of a slab in our DFT code (72 atoms): 34 s on 16 vCPUs (AMD EPYC).", "rev-vdW-DF2 single point on a slab in our DFT code, with a search for lower electronic states, 3 runs (72 to 85 atoms): 25 to 393 s each on 16 vCPUs (AMD EPYC).", "r²SCAN+rVV10 single point on a slab in our DFT code, with a search for lower electronic states, 2 runs (72 to 85 atoms): 122 to 199 s each on 16 vCPUs (AMD EPYC).", "optB88-vdW single point on a slab in our DFT code, with a search for lower electronic states, 2 runs (72 to 85 atoms): 38 to 101 s each on 16 vCPUs (AMD EPYC, Intel Xeon).", "RPBE single point on a slab in our DFT code, with a search for lower electronic states, 2 runs (72 to 85 atoms): 29 to 62 s each on 16 vCPUs (AMD EPYC).", "searches for saddles and their ends with a learned potential, and not DFT (85 atoms): 24 s on one shared H100.", "rev-vdW-DF2 force constants of an adsorbate by finite differences in our DFT code, 3 runs (85 atoms): 491 to 565 s each on 16 vCPUs (AMD EPYC)."]}